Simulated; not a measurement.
{"formula": "UHBr6", "space_group": "P-1", "property": "orbital make-up of the electronic states", "method": {"name": "r²SCAN+rVV10, with Löwdin's projections of the states", "program": "our DFT code", "known_error": "In our tests on 61 crystals, our DFT code and VASP agreed within 0.05 eV on a centre and 1 point on a share nine times in ten, but another choice of orbitals often changes a share by 10 to 60% of itself, and typically moves a centre by 0.1 eV, or by 0.3 for an early metal's d and 0.7 for a metal's p."}, "notes": ["Our DFT code projects the states on free atoms' orbitals, made orthogonal by Löwdin's method, and our own script averages over energy, so counts and shares are approximate.", "A shell's centre is the mean energy of the middle 80% of its filled states, over all its element's atoms, and its marks are the means around their 10% and 90% points. Its count includes its share of the bonds, so a formally empty shell has one too.", "Energies are from the valence-band top, and states are counted down to −12 eV, or −17 for U 6d and Br 4p. A shell may have gaps between its marks, so its centre is a mean and needn't be a level. Weight in a distant band can pull a mark far out, and the centre too.", "In reality the 5f states of U are much changed by spin–orbit coupling and by correlation, which are left out, so their figures are only a rough guide.", "The shares of the highest filled and the lowest empty state are means over any states that are degenerate with them. Those within 0.3 eV can differ, since a flatter band nearby can outweigh that state.", "The rest of the states lies in shells that aren't named, such as most elements' outer s, or in no orbital, as between the atoms. Most metals' empty p shells aren't projected on, so their neighbours' counts and shares take in part of that weight.", "The d shell of U is wide enough to take in part of the neighbours' states, so its weight in the filled states can be too high.", "These states are calculated without spin–orbit coupling, which would split Br 4p.", "The remaining notes are on the crystal's structure and ground state.", "A partly filled 5f shell has several states in r²SCAN, and a calculation can end in one that is up to 0.1 eV per atom above the lowest, with another gap and another ranking of the magnetic orders.", "The ground state's moments on uranium are the spins alone, without the orbital moments that spin–orbit coupling brings. The real moments on uranium, and their order, may be quite different, or they may vanish.", "r²SCAN puts the filled 5f levels of uranium too high and the empty ones too low, so the real gap may be much wider than r²SCAN's, as it was by 1.5 to 2 eV in our tests of three dioxides.", "With spin–orbit coupling a gap in r²SCAN+rVV10 is usually too narrow, so it needn't be nearer the real one than the gap without.", "r²SCAN+rVV10 can choose the wrong magnetic order, or give one to a crystal that really has none."], "caution": "The crystal's structure or ground state is in some doubt; see the notes after the results.", "structure": {"cell": {"a": 6.845, "b": 7.243, "c": 6.737, "alpha": 64.06, "beta": 59.81, "gamma": 61.58}, "sites": [["U", "1a", 0, 0, 0], ["H", "1c", 0, 0.5, 0], ["Br", "2i", 0.0911, 0.7542, 0.3901], ["Br", "2i", 0.2319, 0.2743, 0.9221], ["Br", "2i", 0.4094, 0.7567, 0.751]], "relaxed_in": "r²SCAN+rVV10", "starting_structure": "a calculated one from the Alexandria database"}, "values": {"filled_shells": {"U 6d": {"electrons_per_atom": 2.5, "centre_eV": null, "lower_mark_eV": null, "upper_mark_eV": -1.5}, "U 5f": {"electrons_per_atom": 2.8, "centre_eV": -0.83, "lower_mark_eV": -1.8, "upper_mark_eV": 0.0}, "H 1s": {"electrons_per_atom": 0.6, "centre_eV": -5.66, "lower_mark_eV": -5.8, "upper_mark_eV": -5.2}, "Br 4p": {"electrons_per_atom": 5.1, "centre_eV": -1.78, "lower_mark_eV": -3.3, "upper_mark_eV": -0.7}}, "shares_within_0.3_eV_of_the_valence_band_top_percent": {"U 5f": 99}, "shares_within_0.3_eV_of_the_conduction_band_bottom_percent": {"U 5f": 79, "Br 4p": 19, "the rest": 2}, "shares_of_the_highest_filled_state_percent": {"U 5f": 99}, "shares_of_the_lowest_empty_state_percent": {"U 5f": 80, "Br 4p": 19, "the rest": 1}}, "ground_state": {"method": "r²SCAN+rVV10", "program": "our DFT code", "energy_above_hull_meV_per_atom": 8, "magnetic_order": "antiferromagnetic"}, "notes_on_the_results": {"notes": ["Part of U 6d lies far down, among the s bands, which pull its lower mark down to −14.1 eV, and can pull its centre too, which comes out at −4.24 eV, so neither is given as a value.", "The remaining notes are on the crystal's structure and ground state.", "The crystal's relaxation moved far from the starting structure."]}, "run_times": {"this_property": ["Our DFT code, r²SCAN+rVV10 single point with density of states (16 atoms, 75 k-points, 500-point k-mesh for the density of states, spin-polarised): 2.7 min on 16 vCPUs (Intel Xeon)."]}}